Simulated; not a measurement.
{"material": "amorphous Ti₀.₇Hf₀.₃O₂ on GaN", "family": "amorphous insulators on GaN and silicon carbide", "design": {"channel": "GaN", "host": "Ti", "guest": "Hf", "share": 0.3, "nitrogen": 0}, "what": "one cell of amorphous Ti₀.₇Hf₀.₃O₂", "formula": "Hf10Ti24O68", "method": "Quenched from the melt with the learned potential PET-MAD, which also gave the vibrations, and relaxed with its cell in r²SCAN (our DFT code). The gap with vibrations is from one snapshot, so its difference from the gap at rest is noisy. A gap is at Γ. It passes over one filled level for every 20 anions, and up to as many empty ones that are spread over fewer than ten atoms. The number of empty levels that are passed over is 3 in r²SCAN, 2 in HSE06, and in dielectric-dependent PBE0 2 at rest and 3 in the snapshot. So those four gaps may not all end on the same level. With 2 empty levels passed over in each, and the same filled ones, the gaps would be 3.44, 4.65, 5.24 and 5.13 eV. Our DFT code is version 0.2.0, and VASP is version 6.6.1, in our patched build r10. PET-MAD gives forces in two ways, as the gradient of its energy and by a quicker direct prediction, which needn't agree with it. This cell was quenched with the gradient, and the glasses in the method's own check against measurements with the direct forces. The optical permittivity is from r²SCAN in VASP.", "check_against_measurements": {"summary": "Barriers for holes were compared with 18 photoemission values from three groups, mostly of simple oxides on GaN. A change of insulator within one group's values was 0.63 eV off, against 1.03 eV for predicting no change, but among the metal oxides alone it was hardly better than predicting no change. Barriers for electrons failed the same check (1.6 eV off, no better than no change), and oxynitrides, the interface's own dipole and the other properties are unchecked.", "properties": {"barrier for holes": {"bar": "missed, with an error in a change of 0.63 eV, where 0.5 was allowed and predicting no change gives 1.03", "least_change_taken_as_resolved": "0.65 eV"}}, "failed": {"barrier for electrons": "an error in a change of 1.63 eV, against a bar of 0.50 and 1.60 for predicting no change"}}, "known_limit": "Against 12 measured cases on GaN and SiC, ten of this method's conduction edges were within about 0.8 eV, as often high as low. MgO's was about 3 eV too low, and that of an oxide of Al and Ti 1.5 eV too high. So a change in the barrier for electrons between insulators was no better than predicting none.", "caveats": ["By our own rule, a cell is partly crystallised if its cations' strongest Bragg peak is over half a perfect crystal's. Glassy ones have 0.15 to 0.4 of it, and some lie between.", "The hybrid's gaps of these glasses can miss those of real films by about 2 eV either way. Silica's is 9.9 eV against a measured 8.9 (Afanas'ev and Stesmans, 2000), and MgO's barriers on GaN are 2.3 eV for holes and 0.1 for electrons, against a measured 1.2 and 2.8 (Supardan and colleagues, 2019)."], "quench_ps": 13.8, "partly_crystallised": false, "density_g_cm3": 4.709, "optical_permittivity_zz": 4.317, "gap_ev": {"r2scan": 3.543, "hse06": 4.654, "dielectric_dependent_pbe0": 5.244, "dielectric_dependent_pbe0_with_vibrations": 5.174}, "cations": {"Hf": {"anions_around": 6.1, "median_bond_angstrom": 2.093}, "Ti": {"anions_around": 5.333, "median_bond_angstrom": 1.898}}, "largest_force_left_ev_angstrom": 0.039, "structure_from_learned_potential": {"lattice_angstrom": [[11.231, 0.0, 0.0], [0.0, 11.231, 0.0], [0.0, 0.0, 11.231]], "sites_fractional": [["O", 0.6085, 0.8062, 0.0307], ["Hf", 0.1324, 0.6083, 0.3851], ["Ti", 0.55, 0.8763, 0.6646], ["O", 0.153, 0.5462, 0.8304], ["Hf", 0.8985, 0.8927, 0.3844], ["O", 0.0468, 0.6718, 0.218], ["O", 0.537, 0.663, 0.3695], ["Hf", 0.7893, 0.1578, 0.9608], ["O", 0.8804, 0.6217, 0.6537], ["O", 0.0914, 0.1054, 0.7484], ["Ti", 0.0621, 0.1008, 0.9121], ["O", 0.4984, 0.8919, 0.8145], ["O", 0.7204, 0.2871, 0.8486], ["O", 0.4591, 0.0303, 0.0304], ["O", 0.8612, 0.2065, 0.3767], ["Ti", 0.572, 0.9522, 0.9518], ["O", 0.5262, 0.6049, 0.8736], ["O", 0.4125, 0.2723, 0.9337], ["Ti", 0.7631, 0.4475, 0.829], ["O", 0.1735, 0.767, 0.99], ["O", 0.226, 0.1051, 0.9573], ["Ti", 0.9306, 0.617, 0.1216], ["O", 0.2807, 0.7349, 0.4123], ["O", 0.2005, 0.8882, 0.2409], ["O", 0.9167, 0.4326, 0.8099], ["O", 0.0143, 0.5513, 0.0007], ["O", 0.2852, 0.2538, 0.6264], ["O", 0.3787, 0.6631, 0.6435], ["O", 0.7727, 0.2576, 0.1055], ["O", 0.0163, 0.2009, 0.5387], ["Ti", 0.9624, 0.4933, 0.5856], ["Ti", 0.5133, 0.5722, 0.7183], ["Ti", 0.353, 0.1547, 0.0295], ["O", 0.1818, 0.7372, 0.746], ["O", 0.9068, 0.8601, 0.5793], ["O", 0.9733, 0.2353, 0.9494], ["O", 0.5786, 0.563, 0.1479], ["Ti", 0.8563, 0.9167, 0.7648], ["O", 0.0508, 0.7844, 0.4199], ["Ti", 0.1761, 0.3372, 0.2132], ["O", 0.4906, 0.2764, 0.702], ["O", 0.7124, 0.8758, 0.6657], ["O", 0.1025, 0.6295, 0.577], ["O", 0.4057, 0.2922, 0.4187], ["O", 0.7457, 0.5459, 0.956], ["Ti", 0.0386, 0.1766, 0.3728], ["Hf", 0.0796, 0.8504, 0.1229], ["O", 0.8312, 0.3731, 0.5765], ["O", 0.0777, 0.3984, 0.6464], ["Ti", 0.1304, 0.2395, 0.6674], ["Hf", 0.6879, 0.6006, 0.2953], ["O", 0.0407, 0.0168, 0.3729], ["Ti", 0.3557, 0.3109, 0.7883], ["Ti", 0.6191, 0.6338, 0.0163], ["O", 0.6642, 0.2306, 0.5216], ["Ti", 0.229, 0.5909, 0.6844], ["O", 0.1945, 0.4805, 0.2738], ["O", 0.6833, 0.4041, 0.3412], ["Ti", 0.3687, 0.3858, 0.5408], ["Ti", 0.0669, 0.7979, 0.6192], ["O", 0.8962, 0.0405, 0.8666], ["O", 0.5168, 0.0979, 0.337], ["O", 0.1884, 0.3017, 0.8207], ["O", 0.266, 0.5012, 0.5066], ["Ti", 0.4324, 0.7114, 0.4812], ["Hf", 0.7655, 0.7219, 0.569], ["O", 0.7274, 0.5633, 0.4808], ["O", 0.4735, 0.8606, 0.5135], ["Hf", 0.6346, 0.1787, 0.7145], ["O", 0.0129, 0.2879, 0.2358], ["Ti", 0.3584, 0.1582, 0.3403], ["Hf", 0.8307, 0.3312, 0.2464], ["O", 0.9902, 0.5044, 0.4297], ["Hf", 0.0677, 0.4014, 0.9138], ["Ti", 0.8477, 0.2135, 0.5442], ["Ti", 0.6164, 0.0761, 0.457], ["O", 0.1657, 0.3597, 0.0569], ["O", 0.9473, 0.7577, 0.014], ["O", 0.657, 0.4788, 0.7051], ["O", 0.3198, 0.2118, 0.1833], ["Ti", 0.201, 0.8962, 0.4028], ["O", 0.7199, 0.0144, 0.0532], ["O", 0.7748, 0.8451, 0.879], ["Ti", 0.6651, 0.4193, 0.5077], ["O", 0.1682, 0.904, 0.574], ["O", 0.3619, 0.4655, 0.7308], ["O", 0.7503, 0.0, 0.4213], ["O", 0.5116, 0.4722, 0.54], ["Hf", 0.7947, 0.8524, 0.0608], ["O", 0.5902, 0.6999, 0.6318], ["O", 0.1889, 0.231, 0.3599], ["O", 0.2976, 0.0276, 0.4105], ["O", 0.6431, 0.0772, 0.8581], ["O", 0.7654, 0.6951, 0.1469], ["O", 0.0424, 0.9958, 0.0355], ["O", 0.9916, 0.8214, 0.7831], ["Ti", 0.0811, 0.6995, 0.8875], ["O", 0.9078, 0.8884, 0.2057], ["O", 0.8062, 0.119, 0.6648], ["O", 0.8517, 0.5047, 0.2158], ["O", 0.5591, 0.0432, 0.6135], ["O", 0.7841, 0.7507, 0.3893]]}, "structure_after_r2scan": {"lattice_angstrom": [[11.244, 0.199, -0.062], [0.199, 11.296, -0.0], [-0.062, -0.0, 11.17]], "sites_fractional": [["O", 0.6114, 0.8112, 0.0265], ["Hf", 0.134, 0.6044, 0.3891], ["Ti", 0.5481, 0.8853, 0.6599], ["O", 0.1441, 0.5412, 0.8261], ["Hf", 0.9007, 0.8908, 0.3838], ["O", 0.0468, 0.6662, 0.2191], ["O", 0.5426, 0.6741, 0.3714], ["Hf", 0.7865, 0.1594, 0.9604], ["O", 0.8782, 0.6231, 0.6584], ["O", 0.0925, 0.108, 0.751], ["Ti", 0.0602, 0.0966, 0.9134], ["O", 0.4998, 0.9011, 0.8104], ["O", 0.7188, 0.2902, 0.8462], ["O", 0.4572, 0.03, 0.0316], ["O", 0.8607, 0.2081, 0.3761], ["Ti", 0.5737, 0.9579, 0.949], ["O", 0.5297, 0.6115, 0.8736], ["O", 0.4169, 0.2642, 0.9298], ["Ti", 0.7607, 0.4493, 0.8305], ["O", 0.1736, 0.75, 0.9926], ["O", 0.2223, 0.1099, 0.9625], ["Ti", 0.9301, 0.6141, 0.1221], ["O", 0.2807, 0.7272, 0.4168], ["O", 0.1999, 0.8779, 0.2421], ["O", 0.9129, 0.429, 0.8106], ["O", 0.012, 0.5453, 0.0018], ["O", 0.2876, 0.2521, 0.6287], ["O", 0.3772, 0.6596, 0.6436], ["O", 0.7721, 0.2586, 0.1063], ["O", 0.0176, 0.1956, 0.538], ["Ti", 0.9595, 0.4954, 0.5848], ["Ti", 0.5129, 0.5767, 0.719], ["Ti", 0.3516, 0.156, 0.0307], ["O", 0.1817, 0.7333, 0.748], ["O", 0.906, 0.8582, 0.5783], ["O", 0.9731, 0.2335, 0.9521], ["O", 0.5813, 0.5718, 0.1489], ["Ti", 0.8547, 0.9198, 0.762], ["O", 0.0532, 0.782, 0.421], ["Ti", 0.1759, 0.3332, 0.2161], ["O", 0.4894, 0.2867, 0.6888], ["O", 0.7108, 0.8788, 0.6604], ["O", 0.0993, 0.6272, 0.5798], ["O", 0.4063, 0.2855, 0.4205], ["O", 0.7495, 0.5468, 0.9601], ["Ti", 0.0386, 0.1727, 0.3718], ["Hf", 0.081, 0.8403, 0.1225], ["O", 0.8327, 0.375, 0.5747], ["O", 0.0715, 0.3919, 0.6438], ["Ti", 0.1326, 0.238, 0.6669], ["Hf", 0.6916, 0.6068, 0.2956], ["O", 0.0397, 0.014, 0.3704], ["Ti", 0.3557, 0.3132, 0.7884], ["Ti", 0.6218, 0.6396, 0.0168], ["O", 0.665, 0.2394, 0.5193], ["Ti", 0.23, 0.5867, 0.6859], ["O", 0.1964, 0.4733, 0.2792], ["O", 0.6843, 0.4108, 0.3402], ["Ti", 0.3775, 0.3789, 0.5439], ["Ti", 0.0672, 0.7967, 0.6199], ["O", 0.8941, 0.0423, 0.866], ["O", 0.5161, 0.092, 0.3354], ["O", 0.1916, 0.3039, 0.8192], ["O", 0.2635, 0.493, 0.5188], ["Ti", 0.4354, 0.7115, 0.4855], ["Hf", 0.7644, 0.7244, 0.5688], ["O", 0.7301, 0.5669, 0.4812], ["O", 0.4566, 0.8623, 0.5208], ["Hf", 0.6338, 0.1853, 0.7119], ["O", 0.0122, 0.2887, 0.2374], ["Ti", 0.3574, 0.1511, 0.3425], ["Hf", 0.8304, 0.3337, 0.2461], ["O", 0.9895, 0.5084, 0.429], ["Hf", 0.0659, 0.3969, 0.9145], ["Ti", 0.8504, 0.2159, 0.5445], ["Ti", 0.6226, 0.087, 0.453], ["O", 0.1674, 0.355, 0.058], ["O", 0.9465, 0.7537, 0.0113], ["O", 0.6574, 0.481, 0.7015], ["O", 0.3214, 0.2106, 0.1867], ["Ti", 0.203, 0.89, 0.4037], ["O", 0.72, 0.0165, 0.0505], ["O", 0.7727, 0.8519, 0.8757], ["Ti", 0.6661, 0.4253, 0.5068], ["O", 0.1637, 0.9035, 0.5746], ["O", 0.3653, 0.4696, 0.7435], ["O", 0.7547, 0.0038, 0.4198], ["O", 0.5097, 0.4777, 0.5357], ["Hf", 0.7961, 0.853, 0.0591], ["O", 0.5876, 0.705, 0.6312], ["O", 0.1881, 0.2249, 0.3616], ["O", 0.2968, 0.0204, 0.4068], ["O", 0.6384, 0.0854, 0.8568], ["O", 0.7666, 0.6981, 0.1467], ["O", 0.0472, 0.9847, 0.0306], ["O", 0.9906, 0.8221, 0.7836], ["Ti", 0.0779, 0.6941, 0.8867], ["O", 0.9103, 0.8856, 0.2037], ["O", 0.8037, 0.1204, 0.6622], ["O", 0.8519, 0.5053, 0.2161], ["O", 0.5619, 0.0511, 0.6059], ["O", 0.7869, 0.7532, 0.3891]]}, "run_times": ["r²SCAN and HSE06 on the channel's crystal in our DFT code (4 atoms): 11 s on 16 vCPUs (Intel Xeon).", "melt and quench of the insulator on the channel with PET-MAD, 10 runs (285 atoms): 932 to 2,369 s each on 16 vCPUs (AMD EPYC, Intel Xeon).", "r²SCAN relaxation of the stack in our DFT code, 10 runs (375 atoms): 422 to 1,216 s each on 16 vCPUs (AMD EPYC, Intel Xeon).", "melt, quench and vibrations of the glass with PET-MAD, on its energy's gradient, 6 runs (102 atoms): 4,078 to 4,319 s each on 4 vCPUs (AMD EPYC).", "r²SCAN relaxation of the glass in our DFT code, 6 runs (102 atoms): 180 to 432 s each on 16 vCPUs (AMD EPYC).", "levels of the glass in our DFT code, once with HSE06 and twice with dielectric-dependent PBE0, 6 runs (102 atoms): 377 to 1,117 s each on 16 vCPUs (AMD EPYC, Intel Xeon)."]}